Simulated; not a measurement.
{"property": "capture of carriers at a defect's level", "host": "Hf₀.₅Zr₀.₅O₂ in hafnia's polar orthorhombic form, with Hf and Zr in alternate (001) planes", "formula": "HfZrO4", "space_group": "Pc", "defect": "Mg on a site of Hf next to an interstitial H", "symbol": "Mg_Hf–H_i", "level": "(+2/+1)", "method": "Every value is calculated by DFT, and not measured, in our plane-wave PAW DFT code. Each is under its method's name: the screened hybrid HSE06; DD-r²SCAN, which is r²SCAN with a share of 1/ε∞ = 0.205 of unscreened exact exchange; the middle-range hybrid HISS; or plain r²SCAN, whose gap is too narrow. The cell has 144 sites, on r²SCAN's lattice, with one mean-value k-point and smooth cutoffs centred on 510 eV (HSE06 and HISS) and 540 eV (DD-r²SCAN and r²SCAN). Each charge's start came from a search of many sites, shapes and spins in r²SCAN and HSE06, on an earlier build. HSE06 relaxed those starts. To find two states that a downhill path joins, one charge's structure is then given the other charge and relaxed. Each method relaxed both states at those spins, and followed each along the line through the minima, with closed shells kept unpolarised. Lower electronic states were searched for at both minima's structures, and not at the other points. The points take a looser SCF tolerance than the default, which moved a test's energy by under 0.2 meV. Where the carrier leaves its orbital on the defect, the difference of the two curves is extended as a straight line. Levels have Kumagai and Oba's correction (Phys. Rev. B 89, 195205), and count from that method's own band edges. The ions beyond the cell are added, as a second vibration that a point charge displaces, to the relaxation energies, Huang–Rhys factors, light, barriers and cross-sections. Cross-sections follow Alkauskas, Yan and Van de Walle (Phys. Rev. B 90, 075202), on each method's anharmonic curves. All take HSE06's electron–phonon coupling with the bands within 26 meV of the edge, uncorrected for the cell's charge, and a point charge's Sommerfeld factor at HSE06's harmonic mean mass. That analysis is by our own code. There is no spin–orbit coupling, dispersion term, vibrational entropy or narrowing of the gap by vibrations.", "lab_check": {"result": "This kind missed most of the marks that were set before it was compared with measurements. Only its levels passed. The figures are HSE06's, mostly for Si, Ge and GaN, and no gate oxide or silicon nitride was checked.", "levels": "Passed in HSE06 and DD-r²SCAN, and missed in the other two. 55 of 57 were found, and missed by 0.13 eV on average (10% of the gap), and by up to 0.67. DD-r²SCAN's missed by 0.13, HISS's by 0.18 and r²SCAN's by 0.28. Differences within a host missed by 0.14 eV, which is 90% of their mean size, though those over 0.2 eV had the right sign in 93% of pairs. The only three in oxides (Ga₂O₃ and ZnO) were all about 0.4 eV too shallow (34 to 71% of their depth). HSE06's gaps of GaN and AlN are 8% too narrow, and the other hybrids' 5 to 16% too wide. Oxides' gaps may be further off.", "relaxation_energies": "Missed. 20 were too large by 0.17 eV on average (53% of the measured mean), as an offset and not a factor, and the other hybrids' were larger still. In GaN about 0.07 eV of that comes from how the measured ones are defined. Changes within a host were good to 28%, and those over 0.1 eV had the right sign in 96% of pairs. Ten phonon energies were 37% too low, largely as they leave out the ions beyond the cell.", "light": "Missed. All 16 energies were too low, by 0.45 eV on average (17%; DD-r²SCAN's missed by 12% and HISS's by 11%) and by up to 1.3 in ZnO, though changes over 0.2 eV within a host all had the right sign. Ten widths in GaN were within 11% on average, but their order was unreliable.", "cross_sections": "Missed badly. 30 of 44 got a value. The 16 that release under three times their relaxation energy were off by a median factor of 10, and by up to 10⁵. The other 14 were off by a median factor of about 6,000, and by up to 10¹⁰ or more, nearly all too low, as were all 7 at attractive centres.", "barriers": "Missed. The cross-sections' own had a value for only 11, which missed by 0.02 eV on average, or as much as their size. Of the 16 classical barriers on the curves, 8 were under 0.1 eV, and the rest were 0.12 to 2.3 eV. So a high barrier or a small cross-section here doesn't show that the real capture is slow."}, "known_error": "A random sample, of 69 levels of 25 defects, was repeated in HSE06 in a cell about twice as large, at one k-point. In gaps over 2 eV the levels moved by 0.3% of the gap on average, the relaxation energies by 1.5% of their mean and the barriers by 5% of theirs. In narrower gaps those were 1.3%, 7% and 27%, the last mostly in a few cases. Cross-sections typically moved under twofold, but at worst by over 10⁵ (in Ge). By the later, fuller set of those repeats, about one in nine distances between the minima, and one in seven Huang–Rhys factors, moved by 10% or more. Searching 26 crossings in all coordinates changed their barriers by about 20% of their mean, and lowered 5 by over 0.1 eV. In a small cell, VASP's HSE06 repeated 172 sums of the two relaxation energies to 0.3% of their mean in the wider gaps, and to 0.5% in the narrower. In one more it ended in another electronic state, and was 55% higher. A barrier that rests on an extended curve is rough. Searching 61 defects again, with three times the random moves, found a lower state at 7 of their 183 stable charges (4%).", "definitions": "Q is the mass-weighted distance along the straight line from the higher charge's minimum (x = 0) to the lower's (x = 1). A charge's relaxation energy is its energy at the other's structure above its own minimum. Its phonon energy is from the cell's curvature along Q about that minimum, and its Huang–Rhys factor counts the phonons in its relaxation. A barrier on the curves is the least classical energy at which the two states meet, with the carrier at its band's edge. Tunnelling or a crossing off the line can make a real activation energy far lower, and a repulsive centre's field adds to it. Marcus's is (released − λ)²/4λ, for the mean relaxation energy λ, where the two are within twofold. A capture is inverted if it releases more than the final charge's relaxation energy. Light's energies are vertical ones, between the level and that band's edge. They're given where they lie in the gap and both charges keep the carrier on the defect, and don't show that it glows. A width is at half height, for a Gaussian. It takes one vibration along the line for all those in the cell, and so is narrower than they would give wherever soft and stiff ones both take part. A cross-section is for direct capture by many phonons alone, into one final structure, and is the coefficient over √(3kT/m), with the density-of-states mass. It leaves out capture through excited or hydrogen-like states, other vibrations, Auger capture and light, so a real one can be far larger. The carrier is taken to be in its band, though many oxides trap holes by themselves. A host's atom between the sites, with an empty site beside it, has sometimes just swung aside by about 1 Å, with its bonds whole. A small v is a vacancy.", "notes_with_values_in_HSE06_unless_they_name_another_method": ["In this host HSE06 traps a hole with no defect, about 0.35 eV from its band's edge. So a defect binds one only by as much as its level is deeper than that.", "Some of these results are doubtful; see the notes after them."], "band_gap_eV": {"HSE06": 5.62, "DD-r²SCAN": 6.33, "HISS": 6.49, "r²SCAN": 4.47}, "level_above_valence_band_eV": {"HSE06": 0.56, "DD-r²SCAN": 0.98, "HISS": 1.11, "r²SCAN": -0.12}, "distance_between_the_minima_u½Å": {"HSE06": 3.03, "DD-r²SCAN": 3.09, "HISS": 3.13, "r²SCAN": 2.72}, "longest_move_of_an_atom_Å": {"HSE06": 0.23, "DD-r²SCAN": 0.21, "HISS": 0.27, "r²SCAN": 0.19}, "part_of_each_relaxation_energy_from_ions_beyond_the_cell_eV": 0.29, "states": [{"charge": 2, "net_spin_μB": 1, "structure_in_HSE06": "One O lies between the sites, with 1 O at 1.45 Å, 2 Zr at 2.13 to 2.18 Å and 1 Hf at 2.53 Å. One Mg lies 0.36 Å from a 7-fold site of Hf, with 6 O at 2.03 to 2.30 Å and 1 H at 2.46 Å. One H lies between the sites, with 1 O at 0.96 Å. A 3-fold site of O is empty, 1.18 Å from the O, 2.42 Å from the Mg and 2.36 Å from the H.", "relaxation_is_a_rough_one_from_an_extended_curve_in": "HSE06, DD-r²SCAN and r²SCAN", "relaxation_energy_eV": {"HSE06": 1.2, "DD-r²SCAN": 1.32, "HISS": 1.47, "r²SCAN": 0.97}, "phonon_energy_meV": {"HSE06": 30, "DD-r²SCAN": 31, "HISS": 33, "r²SCAN": 27}, "Huang_Rhys_factor": {"HSE06": 33.0, "DD-r²SCAN": 37.0, "HISS": 40.0, "r²SCAN": 29.0}}, {"charge": 1, "net_spin_μB": 0, "structure_in_HSE06": "One O lies between the sites, with 1 O at 1.45 Å, 2 Zr at 2.13 to 2.19 Å and 1 Hf at 2.53 Å. One Mg lies 0.32 Å from a 7-fold site of Hf, with 6 O at 2.04 to 2.24 Å and 1 H at 2.26 Å. One H lies between the sites, with 1 O at 0.97 Å. A 3-fold site of O is empty, 1.18 Å from the O, 2.40 Å from the Mg and 2.39 Å from the H.", "relaxation_energy_eV": {"HSE06": 1.37, "DD-r²SCAN": 1.42, "HISS": 1.5, "r²SCAN": 1.14}, "phonon_energy_meV": {"HSE06": 33, "DD-r²SCAN": 33, "HISS": 34, "r²SCAN": 32}, "Huang_Rhys_factor": {"HSE06": 36.0, "DD-r²SCAN": 37.0, "HISS": 39.0, "r²SCAN": 30.0}}], "electron_capture": {"reaction": "Mg_Hf–H_i(+2) + e⁻ → Mg_Hf–H_i(+1)", "centre": "attractive", "energy_released_eV": {"HSE06": 5.06, "DD-r²SCAN": 5.35, "HISS": 5.39, "r²SCAN": 4.58}, "barrier_on_the_curves_eV": {"HSE06": "over 2.5", "DD-r²SCAN": "over 2.5", "HISS": "over 2.5", "r²SCAN": "over 2.5"}, "Marcus's_barrier_eV": {"HSE06": "over 2.5", "DD-r²SCAN": "over 2.5", "HISS": "over 2.5", "r²SCAN": "over 2.5"}, "emitted_light_eV": {"HSE06": 3.69, "DD-r²SCAN": 3.93, "HISS": 3.88, "r²SCAN": 3.45}, "its_width_at_0_K_eV": {"HSE06": 0.56, "DD-r²SCAN": 0.56, "HISS": 0.57, "r²SCAN": 0.54}, "doubts_on_the_cross_section": "In HSE06 the capture releases over three times its relaxation energy, where one vibration gives far too little, and other routes usually take over. An attractive centre often captures much faster through its hydrogen-like states.", "direct_multiphonon_cross_section_at_300_K_cm²": {"HSE06": "under 1e-24", "DD-r²SCAN": "under 1e-24", "HISS": "under 1e-24", "r²SCAN": "under 1e-24"}, "in_HSE06": {"coupling_eV_per_u½Å": 0.0056, "coupling_taken_at": "Mg_Hf–H_i(+2)", "Sommerfeld_factor_at_300_K": 18.0}}, "hole_capture": {"reaction": "Mg_Hf–H_i(+1) + h⁺ → Mg_Hf–H_i(+2)", "centre": "repulsive", "energy_released_eV": {"HSE06": 0.56, "DD-r²SCAN": 0.98, "HISS": 1.11, "r²SCAN": -0.12}, "barrier_rests_on_an_extended_curve_in": "DD-r²SCAN and r²SCAN", "barrier_on_the_curves_eV": {"DD-r²SCAN": 0.02, "HISS": 0.03}, "Marcus's_barrier_eV": {"HSE06": 0.1, "DD-r²SCAN": 0.03, "HISS": 0.02, "r²SCAN": 0.32}, "absorbed_light_that_frees_the_carrier_eV": {"HSE06": 1.93, "DD-r²SCAN": 2.4, "HISS": 2.61, "r²SCAN": 1.02}, "direct_multiphonon_cross_section_at_300_K_cm²": {"HSE06": 7.3e-18, "DD-r²SCAN": 1.2e-16, "HISS": 1.1e-16, "r²SCAN": 7.6e-22}, "its_range_among_the_hybrids_in_decades": 1.2, "in_HSE06": {"coupling_eV_per_u½Å": 0.026, "coupling_taken_at": "Mg_Hf–H_i(+2)", "Sommerfeld_factor_at_300_K": 0.016, "coefficient_at_300_K_cm³_per_s": 5.4e-11, "cross_section_cm²": {"150 K": 5.8e-19, "450 K": 2.5e-17}, "its_activation_energy_near_300_K_eV": 0.09}}, "agreement_between_methods": {"the_level_lies": {"in the gap's lower half": "HSE06, DD-r²SCAN and HISS", "outside the gap": "r²SCAN"}, "the_lower_barrier_on_the_curves_is": {"the hole's": "HSE06, DD-r²SCAN, HISS and r²SCAN"}, "the_electron's_capture_is": {"inverted": "HSE06, DD-r²SCAN, HISS and r²SCAN"}, "the_hole's_capture_is": {"not inverted": "HSE06, DD-r²SCAN, HISS and r²SCAN"}, "range_of_λ_among_the_hybrids_as_percent_of_its_mean": 15}, "atoms_in_HSE06": {"orbital_that_takes_the_carrier": "By Löwdin's projections at x = 0.5 and one k-point, which can make like atoms differ, it has 69% on O7 (mostly p), and 3% on the half of the atoms that is furthest from the defect.", "bonds_and_near_distances_that_change_most_Å_from_+2_to_+1": ["Zr4–O7 2.311 → 2.127", "O7–Hf2 2.156 → 2.008", "Zr4–O13 2.190 → 2.334", "O12–Hf2 2.111 → 2.234", "Zr3–H1 2.530 → 2.451", "O2–Hf1 2.314 → 2.239"], "columns": "atom | place at x = 0, in Å from the defect's middle | move to x = 1, in Å | moments at x = 0 and 1, in μB | Bader charges likewise", "nearest_atoms": ["O1 | 0.50 0.10 1.84 | 0.00 0.00 0.00 | 0.00 0.00 | -0.71 -0.72", "Mg1 | -0.39 -1.29 -1.24 | 0.04 0.04 -0.01 | 0.00 0.00 | 1.77 1.76", "H1 | -0.33 1.17 -1.30 | 0.07 -0.17 -0.14 | 0.00 0.00 | 0.56 0.58", "O2 | -1.02 0.66 -1.73 | -0.08 0.02 -0.03 | 0.04 0.00 | -1.33 -1.36", "O3 | 1.34 0.13 3.02 | 0.00 0.00 0.00 | 0.00 0.00 | -0.76 -0.76", "O4 | -1.69 -1.98 0.16 | 0.01 0.01 -0.01 | 0.00 0.00 | -1.42 -1.42", "O5 | 0.82 -2.41 -2.45 | 0.00 -0.03 0.02 | 0.00 0.00 | -1.43 -1.43", "O6 | -1.93 -2.03 -2.44 | 0.01 0.00 -0.01 | 0.00 0.00 | -1.41 -1.41", "O7 | 1.40 0.05 -1.75 | -0.01 0.01 -0.04 | 0.80 0.00 | -0.86 -1.41", "O8 | 0.77 2.63 -2.35 | -0.04 0.07 -0.03 | 0.03 0.00 | -1.39 -1.39", "Zr1 | 2.18 -1.11 1.35 | 0.00 0.00 -0.01 | 0.00 0.00 | 2.71 2.70", "O9 | 0.96 -2.21 0.12 | 0.00 -0.03 0.01 | 0.01 0.00 | -1.41 -1.41", "Zr2 | -0.74 1.88 1.58 | 0.00 0.00 -0.01 | 0.00 0.00 | 2.72 2.72", "O10 | 0.89 2.63 0.20 | -0.01 -0.02 -0.02 | 0.00 0.00 | -1.40 -1.41", "Zr3 | -0.61 1.75 -3.74 | -0.01 0.01 0.00 | 0.00 0.00 | 2.73 2.73", "Hf1 | -2.96 1.74 -1.07 | 0.01 0.01 -0.01 | 0.00 0.00 | 2.79 2.79", "Hf2 | 2.41 1.84 -1.09 | -0.06 -0.14 -0.04 | 0.00 0.00 | 2.76 2.76", "Zr4 | 2.01 -1.03 -3.71 | -0.04 0.09 0.13 | 0.00 0.00 | 2.75 2.75", "O11 | 4.03 0.73 -1.85 | 0.05 -0.01 -0.01 | 0.03 0.00 | -1.36 -1.38", "O12 | 3.57 3.09 0.16 | -0.01 -0.02 -0.01 | 0.00 0.00 | -1.38 -1.39", "O13 | 3.59 -1.96 -4.91 | 0.01 0.01 0.01 | 0.00 0.00 | -1.38 -1.38"]}, "curves_in_HSE06": {"columns": "x | Q in u½Å | the cell's energy in eV above its own minimum, of Mg_Hf–H_i(+2) | of Mg_Hf–H_i(+1). Brackets mark a point that the curve leaves out, as one charge's electrons are changing their state there or before it, and a dash one that wasn't obtained.", "points": ["-1.52 | -4.60 | 2.605 | 6.517", "-1.13 | -3.42 | 1.408 | 4.672", "-0.75 | -2.28 | 0.610 | 3.190", "-0.38 | -1.14 | 0.149 | 1.999", "0.00 | 0.00 | 0.000 | 1.081", "0.25 | 0.76 | 0.063 | 0.621", "0.50 | 1.52 | 0.245 | 0.284", "0.75 | 2.28 | 0.527 | 0.073", "1.00 | 3.03 | (0.783) | 0.000", "1.35 | 4.09 | (0.926) | 0.155", "1.68 | 5.10 | (1.360) | 0.619", "2.00 | 6.08 | (2.125) | 1.420", "2.33 | 7.07 | – | 2.621"]}, "host_crystal": {"primitive_cell_Å": ["0.0000 5.0511 0.0000", "-0.0077 0.0000 5.0781", "5.2654 0.0000 -0.0080"], "supercell_matrix": [[-2, 1, -1], [1, -2, -1], [-1, -2, 1]], "nearest_image_Å": 12.5, "means_over_directions_in_r²SCAN": {"optical_permittivity": 4.88, "static_permittivity": 23.6, "mean_longitudinal_optical_phonon_meV": 83}, "masses_of_one_band_and_valley_in_HSE06": {"electron": {"density_of_states": 1.8, "harmonic_mean": 1.8}, "hole": {"density_of_states": 2.5, "harmonic_mean": 1.7}}}, "notes_on_the_results": {"notes_with_values_in_HSE06_unless_they_name_another_method": ["This Mg_Hf–H_i(+1) lies 0.42 eV above the lowest that was found at that charge, and so is metastable. The level between the two charges' lowest states is at 0.14 eV from the valence band's edge.", "In r²SCAN the level lies outside the gap, so one of the two charges would give up its carrier to a band.", "With no defect, this host traps two holes in HSE06 as an O–O bond, and this level is little deeper than that, if at all. "]}, "run_times": ["HSE06 relaxation and search for lower electronic states in our DFT code, 3 runs (145 atoms): 30 to 36 s each on one H100.", "HSE06 in our DFT code: both charges' relaxations, the points of both curves, and the searches for lower electronic states (145 atoms): 250 s on one H100.", "HSE06 relaxation of the perfect supercell, and band edges in the primitive cell, in our DFT code (144 atoms): 24 s on one H200.", "HSE06 electron–phonon couplings with the band edges in our DFT code (145 atoms): 112 s on one H100.", "DD-r²SCAN in our DFT code: both charges' relaxations, the points of both curves, and the searches for lower electronic states (145 atoms): 265 s on one H100.", "DD-r²SCAN relaxation of the perfect supercell, and band edges in the primitive cell, in our DFT code (144 atoms): 24 s on one H200.", "HISS in our DFT code: both charges' relaxations, the points of both curves, and the searches for lower electronic states (145 atoms): 296 s on one H100.", "HISS relaxation of the perfect supercell, and band edges in the primitive cell, in our DFT code (144 atoms): 34 s on one H200.", "r²SCAN in our DFT code: both charges' relaxations, the points of both curves, and the searches for lower electronic states (145 atoms): 1,177 s on 32 vCPUs (AMD EPYC 9755).", "r²SCAN relaxation of the perfect supercell, and band edges in the primitive cell, in our DFT code (144 atoms): 17 s on 32 vCPUs (AMD EPYC)."]}